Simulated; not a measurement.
{"formula": "MgZrN2", "space_group": "I4_1/amd", "property": "point defect", "of": {"defect": "interstitial N"}, "method": {"name": "r²SCAN supercell at one k-point, searched from several starting structures in PBEsol, relaxed in VASP, given its energies by single points in our DFT code, corrected for its size, and set against HSE06's band edges", "program": "VASP 6.6.1 for the supercells' structures, with our DFT code for their energies, our DFT code for the band edges and the permittivity, and pydefect 0.10.1 for the correction", "known_error": "This sort of defect wasn't checked systematically, but donors' levels deeper than 0.1 eV were 0.4 eV from measured ones on average, and anion vacancies' 0.6 eV; formation energies were 0.5 eV off for Schottky and Frenkel pairs, nearly all in halides, and a like calculation of neutral oxygen vacancies was 0.8 eV off. All those tests but the oxygen vacancies' had VASP's energies for the supercells, and not our DFT code's. The cells weren't relaxed again in our DFT code, which would usually change the energies only slightly. A capture's relaxation and emission peak are more sensitive to that."}, "notes": ["Charges from +3 to −3 were calculated, in a supercell of 80 atoms whose images lie 10.0 Å apart. There, at one mean-value k-point, away from Γ, VASP relaxed 20 defect structures with PBEsol, and then, with r²SCAN, the best at each charge that the defect held. A relaxation stops, often at its first step in the second functional, once it is predicted to gain under 4 meV more in the first or 8 meV in the second, and that gain is counted. One that runs out of steps may have up to 50 meV left. The size correction (after Kumagai and Oba) uses a static permittivity of 42 to 56 by axis.", "N₂ is taken as no richer than at 1000 K and 1 bar, and all else is at 0 K."], "caution": "Some of these results are doubtful; see the notes after them.", "structure": {"origin_choice": 2, "cell": {"a": 4.457, "c": 9.209}, "sites": [["Mg", "4a", 0, 0.75, 0.125], ["Zr", "4b", 0, 0.25, 0.375], ["N", "8e", 0, 0.25, 0.1347]], "relaxed_in": "r²SCAN", "starting_structure": "a calculated one from the Materials Project"}, "values": {"host_band_gap_eV": 1.6, "stable_charges": [3, 2, 1, 0, -1], "further_charges_may_be_stable": true, "transition_levels": [{"charges": "+3/+2", "above_valence_band_eV": 0.43, "below_conduction_band_eV": 1.17}, {"charges": "+2/+1", "above_valence_band_eV": 0.68, "below_conduction_band_eV": 0.91}, {"charges": "+1/0", "above_valence_band_eV": 0.84, "below_conduction_band_eV": 0.75}, {"charges": "0/-1", "above_valence_band_eV": 1.24, "below_conduction_band_eV": 0.36}], "formation_energy_with_fermi_level_at_valence_band_top_eV": {"+3": 2.19, "+2": 2.62, "+1": 3.31, "0": 4.15, "-1": 5.39}, "formation_energy_with_fermi_level_in_mid_gap_eV": 4.11, "growth_for_these_energies": {"favours_the_defect": "most", "chemical_potentials_from_elements_at_0_K_eV": {"N": -1.03}, "in_equilibrium_with": ["N₂ gas at 1000 K and 1 bar"]}, "opposite_growth": {"chemical_potentials_from_elements_at_0_K_eV": {"N": -2.4}, "in_equilibrium_with": ["elemental Mg", "solid MgZr₃N₄ from our own calculations"], "adds_to_formation_energy_eV": 1.38}, "unpaired_electrons": {"+3": 0, "+2": 1, "+1": null, "0": 1, "-1": 0}, "capture_of_a_carrier": {"charge_before": 0, "captures": "hole", "zero_phonon_line_eV": 0.84, "relaxation_energy_eV": null, "mean_phonon_energy_meV": null, "huang_rhys_factor": null, "classical_barrier_to_nonradiative_capture_eV": null, "emission_peak_if_radiative_eV": null, "emission_width_at_300_K_eV": null}}, "ground_state": {"method": "r²SCAN", "program": "our DFT code", "energy_above_hull_meV_per_atom": 0, "magnetic_order": "none"}, "notes_on_the_results": {"notes": ["Aligned by the mean electrostatic potential, HSE06's valence-band top lies 0.53 eV below r²SCAN's, and its conduction-band bottom 0.07 eV above r²SCAN's, whose gap is 1.00 eV with the supercell's settings. Unless it is said below, a deep level stays put while those edges move, so its depth changes by that edge's shift.", "The formation energies and levels are from single points in our DFT code with r²SCAN, at the same k-point, on the structures that VASP relaxed: the perfect cell's and the defect's at charges of +3, +2, +1, 0, −1 and −3. The elements' energies are our DFT code's too, as the chemical potentials are. The structures, the spins, the orbitals that decide which states count and the relaxation that follows a capture are VASP's. So are r²SCAN's own gap and band edges above.", "At a charge of −1, it has 1 N at 1.39 Å. At a charge of 0, with one unpaired electron and 70% of the atoms' spin on two N, it has 1 N at 1.33 Å. At a charge of +1, with two unpaired electrons and 65% of the atoms' spin on two N, it has 1 N at 1.25 Å. At a charge of +2, with one unpaired electron and 59% of the atoms' spin on two N, it has 1 N at 1.19 Å. At a charge of +3, it has 1 N at 1.16 Å.", "From its element at 0 K, whatever else that would form, it costs 1.03 eV less.", "At a charge of 0 the defect can capture a hole from the valence-band top, which frees 0.84 eV. The energy that the atoms then give to phonons is uncertain, since before they move the captured carrier may lie partly in a band, so it isn't given, and nor is what follows from it. Any error in HSE06's gap passes into these energies.", "The spin isn't settled, since with no unpaired electrons the charge of +1 lies only about 0.08 eV higher than with two. The search stops at a charge of +3, though the defect has more electrons to lose. So a level may be missing, and the formation energy too high where the Fermi level is low.", "With the Fermi level at the valence-band top, the formation energy is 12.26 eV at a charge of −3. By these runs that charge is never stable, and in a larger cell the defect may not keep it.", "The level (+3/+2) lies inside r²SCAN's own valence band, and would leave the gap if it moved with that edge to HSE06's. The charge +1 is stable by only 0.08 eV, which is within this method's error, so it may not be stable at all. Each charge's spin was chosen at a k-point that splits degenerate levels, and in PBEsol unless another came close there, so a higher one may be the true one. Only its likeliest places were calculated, so a lower one may have been missed. Only the nearest neighbours are listed, so longer bonds may be left out.", "The remaining notes are on the crystal's structure and ground state.", "At its size, the gap in r²SCAN is typically 20 to 40% too narrow, by our tests, and can be under half the real one."]}, "run_times": {"this_property": ["Our DFT code, r²SCAN single point, 8 runs: from 2 s (8 atoms, 5×5×5 k-mesh) to 44 s (81 atoms, 1 k-point, spin-polarised, charged cell) on 4 vCPUs, summing to 4.1 min.", "Our DFT code, HSE06 single point (8 atoms, 147 k-points): 9.7 min on 16 vCPUs (Intel Xeon).", "Our DFT code, r²SCAN single point with band energies (8 atoms, 245 k-points, bands at 4 k-points): 4 s on 4 vCPUs (Intel Xeon 6975P-C).", "Our DFT code, r²SCAN DFPT Γ-point phonons, permittivity and Born charges with their ground state (8 atoms, 245 k-points, 980-point k-mesh for the density and further k-points of its own for the field's response): 32 s on 16 vCPUs (Intel Xeon).", "pydefect, finite-size charge corrections, 26 runs: 2 to 3 s each on 4 vCPUs (AMD EPYC), summing to 69 s.", "Its runs, timed or not, include those on the perfect crystal, and any on an element, but not those behind its hull of competing phases."]}}